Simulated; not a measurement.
{"formula": "K2Mg3SiP4", "space_group": "C222", "property": "relaxed structure and formation energy", "method": {"name": "r²SCAN", "program": "dft", "known_error": "On compounds other than oxides and halides in our tests, it missed measured formation enthalpies by 0.06 eV per atom and volumes by 1.6% on average. Its competing phases and elements may have used any of our builds. Put on one zero, their energies agreed within 0.13 meV per atom in nine of ten, but about one magnetic run in fifty ended in another state."}, "notes": ["A learned potential took the relaxation's first steps, and DFT finished it. No distortion of lower symmetry was looked for, except any that an order of spins or orbitals brings, so the crystal may be unstable against one.", "The hull is built from a list of measured and predicted phases of these elements, in the same method. Most of those were relaxed by a learned potential and then loosely by DFT, which in a few left the potential's cell as it was.", "A label such as Mg1 counts that element's sites, in the structure's order.", "Our list of phases has no other structure of this formula, so none was compared.", "The gap in r²SCAN is typically 20 to 30% too narrow, by our tests."], "structure": {"cell": {"a": 5.907, "b": 13.879, "c": 5.921}, "sites": [["K", "4k", 0.25, 0.25, 0.2652], ["Mg", "2a", 0, 0, 0], ["Mg", "2b", 0, 0.5, 0], ["Mg", "2c", 0.5, 0, 0.5], ["Si", "2d", 0, 0, 0.5], ["P", "8l", 0.2239, 0.0987, 0.7244]], "relaxed_in": "r²SCAN", "before_relaxation": {"source": "a calculated one, made by putting other elements into a structure from the Materials Project or the Crystallography Open Database and relaxing it with the learned potential PET-OMat", "space_group": "C222", "cell": {"a": 5.947, "b": 13.957, "c": 5.961}, "sites": [["K", "4k", 0.25, 0.25, 0.2653], ["Mg", "2a", 0, 0, 0], ["Mg", "2b", 0, 0.5, 0], ["Mg", "2c", 0.5, 0, 0.5], ["Si", "2d", 0, 0, 0.5], ["P", "8l", 0.2235, 0.0993, 0.7239]]}}, "values": {"formation_energy_eV_per_atom": -0.69, "energy_above_hull_meV_per_atom": 29, "cohesive_energy_eV_per_atom": 3.19, "band_gap_eV": 1.58, "gap_is_direct": false, "least_direct_gap_eV": 2.05, "density_g_per_cm3": 2.07, "volume_Å3_per_atom": 24.27, "magnetic_order": "none", "dimensions_of_bonding": 3, "is_polar": false, "nearest_neighbours_Å": {"Si–P": 2.32, "Mg–P": 2.51, "K–P": 3.44}, "neighbours": {"K": "8 P at 3.44 to 3.83 Å [KP₈ cube]", "Mg1": "4 P at 2.51 Å, 2 Mg at 2.95 Å and 2 Si at 2.96 Å [MgP₄ tetrahedron, angles 99 to 116°]", "Mg2": "4 P at 2.68 Å [MgP₄ tetrahedron, angles 105 to 119°]", "Mg3": "4 P at 2.51 Å, 2 Si at 2.95 Å and 2 Mg at 2.96 Å [MgP₄ tetrahedron, angles 99 to 116°]", "Si": "4 P at 2.32 Å and 4 Mg (2 at 2.95 and 2 at 2.96 Å) [SiP₄ tetrahedron]", "P": "1 Si at 2.32 Å, 3 Mg (2 at 2.51 and 1 at 2.68 Å) and 4 K at 3.44 to 3.83 Å"}, "lowest_mixture_of_other_formulas": [{"formula": "Mg3P2", "space_group": "Ia-3", "share_of_atoms": 0.5, "formation_energy_eV_per_atom": -0.824, "structure_is_from": "the Materials Project"}, {"formula": "K2SiP2", "space_group": "Ibam", "share_of_atoms": 0.5, "formation_energy_eV_per_atom": -0.616, "structure_is_from": "the Materials Project"}], "energy_above_that_mixture_meV_per_atom": 29}, "notes_on_the_results": {"notes": ["Through their 4 P, Mg1 and Mg3 each share edges with 2 Mg and 2 Si, and corners with 4 Mg (Mg–P–Mg 113°). Through its 4 P, Mg2 shares edges with 4 Mg, and corners with 4 Si. Through its 4 P, Si shares edges with 4 Mg, and corners with 4 Mg. That count leaves out K.", "The formation energy is relative to bcc K, hcp Mg, diamond Si and black P (measured enthalpies usually start from red P or else from white P, which lies higher).", "No moments survive from a start with parallel spins.", "The band gap is indirect, from the zone-boundary point k = (0, 0, 0.5) to a point near k = (0.52, 0, 0.5). The least direct gap lies at a point near k = (0.52, 0, 0.5). Here k is in the reciprocal axes of the conventional cell."]}, "run_times": {"relaxation_and_ground_state": ["r²SCAN single point (10 atoms, 36 k-points, spin-polarised): 16 s on 4 vCPUs (Intel Xeon 6975P-C).", "r²SCAN relaxation (10 atoms, 36 k-points, 3 steps): 9 s on 4 vCPUs (Intel Xeon 6975P-C).", "r²SCAN single point (10 atoms, 160 k-points): 11 s on 4 vCPUs (AMD EPYC 9R45).", "r²SCAN single point with band energies, 3 runs (10 atoms, 36 k-points): from 8 s (bands at 14 k-points) to 29 s (bands at 64 k-points) on 4 vCPUs (Intel Xeon), summing to 53 s.", "Together these used 5.9 vCPU-minutes."]}}